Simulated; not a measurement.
{"formula": "LiNiPO4", "space_group": "Pnma", "property": "relaxed structure and ground state", "method": {"name": "r²SCANh", "program": "dft", "in_general": "The crystal is relaxed with density functional theory in a plane-wave PAW code, using r²SCANh, a hybrid of r²SCAN with a tenth of exact exchange, with spin. DFT starts from a learned potential's guess (PET-MAD or PET-OMat) where that lies near the starting structure, and from the starting structure too where the guess goes far. A few collinear magnetic orders are tried wherever a moment survives, and the relaxation keeps the starting symmetry unless such an order lowers it. All this is at 0 K, for perfectly ordered crystals, without zero-point energy, spin–orbit coupling, a Hubbard U or long-range dispersion forces. Here r²SCAN relaxes each crystal first and searches its magnetic orders. r²SCANh then relaxes it again on a coarser k-mesh, and its energy is corrected to the usual mesh by the change that r²SCAN shows between the two. That leaves an error of about 2 meV per atom in an insulator, and up to 20 in a metal. Where both functionals give a crystal no moments and a gap of over 0.15 eV, and r²SCAN shows that the coarser mesh displaces its structure, that is corrected in the same way.", "caveats": ["Elemental Ni's magnetic order and energy are in doubt, since its d orbitals have several states. In our tests in HSE06, a ferromagnet of lower symmetry lay 0.05 eV per atom below the cubic one that was compared."]}, "notes": ["Elemental Ni's magnetic order and energy are in doubt, since its d orbitals have several states. In our tests in HSE06, a ferromagnet of lower symmetry lay 0.05 eV per atom below the cubic one that was compared."], "structure": {"cell": {"a": 9.991, "b": 5.831, "c": 4.661}, "sites": [["Li", "4a", 0, 0, 0], ["Ni", "4c", 0.2254, 0.25, 0.484], ["P", "4c", 0.4063, 0.25, 0.9176], ["O", "4c", 0.0495, 0.25, 0.7023], ["O", "4c", 0.4015, 0.25, 0.2432], ["O", "8d", 0.1655, 0.5416, 0.2766]], "relaxed_in": "r²SCANh", "starting_structure": "a measured one from the Crystallography Open Database", "before_relaxation": {"space_group": "Pnma", "cell": {"a": 10.032, "b": 5.854, "c": 4.677}, "sites": [["Li", "4a", 0, 0, 0], ["Ni", "4c", 0.2244, 0.25, 0.4825], ["P", "4c", 0.4057, 0.25, 0.9167], ["O", "4c", 0.0508, 0.25, 0.6978], ["O", "4c", 0.3992, 0.25, 0.2427], ["O", "8d", 0.1668, 0.5439, 0.2783]]}}, "values": {"volume_Å3_per_atom": 9.7, "density_g_per_cm3": 3.93, "formation_energy_eV_per_atom": -2.292, "band_gap_eV": 4.81, "least_direct_gap_eV": 4.91, "magnetic_order": "antiferromagnetic", "net_spin_moment_μB_per_formula_unit": 0.0, "largest_atomic_spin_moment_μB": 1.72}, "measured": ["Measured at an unlisted temperature: a = 10.032 Å, b = 5.854 Å and c = 4.677 Å (Abrahams and Easson, Acta Crystallographica C, 1993; COD 2001689). The relaxed volume is 1.1% smaller. In the measured cell, the relaxed fractional coordinates put every atom within 0.03 Å of its measured place."], "notes_on_the_results": {"notes": ["Relaxed LiNiPO₄: space group Pnma, 28 atoms in the primitive cell, 9.70 Å³ per atom, 3.93 g/cm³", "Neighbours: Li has 6 O (2 at 2.07, 2 at 2.11 and 2 at 2.13 Å) [LiO₆ octahedron, angles 72 to 108°]. Ni has 6 O at 2.03 to 2.13 Å [NiO₆ octahedron, angles 70 to 112°]. P has 4 O (1 at 1.52, 1 at 1.54 and 2 at 1.56 Å). O1 has 1 P at 1.54 Å, 1 Ni at 2.03 Å and 2 Li at 2.07 Å. O2 has 1 P at 1.52 Å, 1 Ni at 2.09 Å and 2 Li at 2.13 Å. O3 has 1 P at 1.56 Å, 2 Ni at 2.05 and 2.13 Å and 1 Li at 2.11 Å. The shortest Li–Li distance is 2.92 Å, Li–Ni 3.11 Å and Ni–Ni 3.76 Å.", "Formation energy: −2.292 eV per atom, from bcc Li (space group Im-3m), ferromagnetic fcc Ni (space group Fm-3m), black P (space group Cmce; measured enthalpies usually start from red P or else from white P, which lies higher) and O₂ molecules.", "Magnetism: antiferromagnetic, with no net moment. Spins are opposed in all of the Ni–Ni pairs at 3.76 Å and in none at 4.66 Å. The spins form alternating (010) layers, 2.9 Å apart. The moments within atomic spheres, whose radii are about 0.4 of each atom's shortest bond and so grow with it, are Ni ±1.72, O1 ±0.03 μB. r²SCAN searched the magnetic orders from 15 collinear starts, and its best with opposed spins was then relaxed in r²SCANh, as were parallel spins. In r²SCANh it lies 7.9 meV per Ni below them. In r²SCAN itself, the best order with opposed spins lies 13.4 meV per Ni below parallel spins.", "r²SCAN had relaxed the crystal to 9.75 Å³ per atom.", "Band gap (r²SCANh): 4.81 eV, indirect, from Γ to the zone-boundary point k = (0, 0.5, 0.5). The least direct gap is 4.91 eV, at the zone-boundary point k = (0, 0.5, 0.5). On this structure r²SCAN's gap is 2.96 eV, and its least direct gap is 3.03 eV. Here k is in the reciprocal axes of the conventional cell."]}, "run_times": {"this_calculation": ["The learned potential PET-OMat, first guess at the structure, which DFT may not use (28 atoms): 10 s on 4 vCPUs (AMD EPYC).", "r²SCAN single point, 13 runs (28 atoms): from 7 s (24 k-points, light settings) to 22 s (36 k-points, spin-polarised) on 4 vCPUs, summing to 3.1 min.", "r²SCAN single point, 13 runs (spin-polarised): from 7 s (56 atoms, 15 k-points, light settings) to 30 s (28 atoms, 144 k-points) on 16 vCPUs, summing to 2.8 min.", "r²SCAN relaxation (28 atoms, 36 k-points, spin-polarised, 6 steps): 12 s on 16 vCPUs (Intel Xeon).", "r²SCANh single point, 3 runs (28 atoms, spin-polarised): from 49 s to 66 s (both of those: 24 k-points) on 16 vCPUs (Intel Xeon), summing to 2.9 min.", "PBEsol+U single point, 2 runs (28 atoms, 12 k-points, spin-polarised): 10 to 13 s each on 4 vCPUs (AMD EPYC).", "r²SCANh single point, 2 runs (28 atoms, 24 k-points, spin-polarised): 2.1 to 2.7 min each on 16 vCPUs.", "r²SCANh relaxation, 2 runs (28 atoms, 24 k-points, spin-polarised, 5 steps): 58 s to 2.5 min each on 16 vCPUs (AMD EPYC).", "r²SCAN single point with band energies, 2 runs (28 atoms, 144 k-points, spin-polarised): 23 s (bands at 19 k-points) and 53 s (bands at 72 k-points) on 16 vCPUs.", "Together these used 4.3 vCPU-hours."]}}